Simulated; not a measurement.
{"material": "KTa₀.₂₅Sb₀.₇₅O₃/La₀.₅Bi₀.₅Al₀.₂₅Lu₀.₇₅O₃ on KTa₀.₂₅Sb₀.₇₅O₃(001)", "family": "junctions of perovskite oxides", "design": {"substrate": "KTa0.25Sb0.75O3", "face": "001", "first": "KTa0.25Sb0.75O3", "second": "La0.5Bi0.5Al0.25Lu0.75O3"}, "junction": "KTa₀.₂₅Sb₀.₇₅O₃/La₀.₅Bi₀.₅Al₀.₂₅Lu₀.₇₅O₃ on KTa₀.₂₅Sb₀.₇₅O₃(001)", "structure": "perovskite", "substrate": "KTa₀.₂₅Sb₀.₇₅O₃", "face": "(001)", "method": {"program": "dft", "version": "0.2.0 for most permittivities and relaxations of superlattices", "settings": "PAW at 520 eV. Each layer is relaxed in r²SCAN as a strained bulk crystal. Its band edges are those of a dielectric-dependent hybrid, which is PBE0 with its share of exact exchange set once to the inverse of the layer's electronic permittivity in r²SCAN. r²SCAN adds the shifts from a finer k-mesh and from spin–orbit coupling. The potentials at the atoms of an r²SCAN superlattice line up the two layers, whose middles are held while the interfaces relax, and the barriers are the mean of its two interfaces'."}, "check_against_measurements": {"summary": "The barrier for holes was compared with five measured junctions (Schafranek et al., 2011; Treske et al., 2015; Baniecki et al., 2017; Kim et al., 2019; Hoffmann et al., 2026), which are too few for a verdict. Two of the five are photoemission values that their authors think 0.3 and 0.4 eV too small, and two more junctions were left out since laboratories disagree. Its mean error was 0.58 eV in a value, more than the measured values' mean size of 0.34 eV, and 0.43 eV in a change between two junctions, which beats predicting no change (0.73 eV) only through one of the five. Two barriers calculated as 1.1 eV were measured as 0.16 and 0.30 eV, and one calculated as −0.54 eV as 0.15 eV. HSE06, which hadn't been chosen beforehand, did better on the same five, with 0.37 eV in a value and 0.16 eV in a change. The barrier for electrons did worse than predicting no change, with a mean error of 1.2 eV on six junctions, whose values were derived from valence offsets and gaps, or from tunnelling fits that their authors call underestimates (Kim et al., 2017 and 2019; Cho et al., 2021). Alloys and the gaps are unchecked.", "properties": {"barrier for holes": {"bar": "missed, with too few cases, an error in a change of 0.43 eV, against a bar of 0.35 and 0.73 for predicting no change, and an error in a value of 0.58 eV, against a bar of 0.17", "least_change_taken_as_resolved": "0.75 eV"}}, "failed": {"barrier for electrons": "an error in a change of 0.83 eV, against a bar of 0.13 and 0.27 for predicting no change"}}, "warnings": "An alloy is one small ordered cell, the interfaces are undoped, and the atoms don't vibrate. Whether a layer could be grown, or would relax its strain, separate or take another structure, is untested. Each bulk layer keeps a centre of inversion, so a ferroelectric is calculated unpolarised. The superlattice's free planes can polarise. In five junctions with a titanate, barring their moves in the plane changed the r²SCAN line-up by up to 0.05 eV. Relaxed in the DFT code's r²SCAN, eleven alloys' lattice constants lay from 0.1% below to 0.8% above the interpolated ones, so an alloy's strains can be out by that much. Two B cations in equal amounts are in rock-salt order, whose gap may be far from a random alloy's. The layers share an AO plane at one interface and a BO₂ plane at the other, and the barriers are the mean of the two. Those planes leave no charge even where the cations' valences differ, so any electron gas is left out.", "definitions": "The barrier for electrons is the second layer's conduction edge less the first's, and that for holes is the first's valence edge less the second's. Of the four methods, the last is the result, and the only one that the check against measurements speaks of. The substrate only sets the lattice in the plane. Strain is positive under tension, against a lattice that in an alloy is interpolated linearly between calculated ones.", "barriers_from_the_first_layer_into_the_second_eV": {"r²SCAN": {"electrons": 3.037, "holes": -1.223}, "HSE06": {"electrons": 3.064, "holes": -1.547}, "dielectric-dependent hybrid": {"electrons": 2.967, "holes": -1.748}, "that hybrid with spin–orbit coupling": {"electrons": 2.326, "holes": -1.796}}, "calculated_alignment": "staggered (type II)", "layers": [{"material": "KTa₀.₂₅Sb₀.₇₅O₃", "is_an_ordered_model_of_an_alloy": true, "strains_along_the_cell_vectors_in_the_plane_percent": [0.0, 0.0], "principal_strains_in_the_plane_percent": [0.0, 0.0], "strain_along_the_growth_percent": -0.14, "mean_bonds_A": {"Ta–O": 1.986, "Sb–O": 1.984}, "mean_B_O_B_angles_degrees": {"in the plane": 180.0, "across the plane": 180.0}, "electronic_permittivity_r2scan": 4.19, "share_of_exact_exchange": 0.239, "orbitals_of_the_edges_r2scan": {"valence": {"O 2p": 1.0}, "conduction": {"O 2s": 0.201, "O 2p": 0.228, "Ta 6s": 0.034, "Ta 5d": 0.006, "Sb 5s": 0.513, "K 4s": 0.013}}, "gap_eV": {"r²SCAN": 1.502, "HSE06": 2.493, "dielectric-dependent hybrid": 3.122, "that hybrid with spin–orbit coupling": 3.131}, "structure_before_relaxing_A": {"symbols": ["O", "O", "O", "O", "O", "O", "O", "O", "O", "O", "O", "O", "Ta", "Sb", "Sb", "Sb", "K", "K", "K", "K"], "cell": [[5.616, 0.0, 0.0], [0.0, 5.616, 0.0], [0.0, 0.0, 7.942]], "positions": [[1.2636, 1.5444, -0.198556], [4.0716, 1.2636, 0.198556], [1.5444, 4.3524, -0.198556], [4.3524, 4.0716, 0.198556], [0.280792, 0.0, 1.9855], [2.527208, 2.808, 1.9855], [1.2636, 1.5444, 4.169556], [4.0716, 1.2636, 3.772444], [1.5444, 4.3524, 4.169556], [4.3524, 4.0716, 3.772444], [-0.280792, 0.0, 5.9565], [3.088792, 2.808, 5.9565], [0.0, 0.0, 0.0], [2.808, 2.808, 0.0], [0.0, 0.0, 3.971], [2.808, 2.808, 3.971], [2.808, 0.0, 1.9855], [0.0, 2.808, 1.9855], [2.808, 0.0, 5.9565], [0.0, 2.808, 5.9565]]}, "structure_after_relaxing_A": {"symbols": ["O", "O", "O", "O", "O", "O", "O", "O", "O", "O", "O", "O", "Ta", "Sb", "Sb", "Sb", "K", "K", "K", "K"], "cell": [[5.616, 0.0, 0.0], [0.0, 5.616, 0.0], [1.4e-05, -3e-06, 7.930695]], "positions": [[1.404524, 1.404463, 7.930686], [4.211556, 1.404534, 4.3e-05], [1.404458, 4.211463, 7.930652], [4.21149, 4.211534, 9e-06], [-1e-06, -2e-06, 1.986376], [2.807891, 2.808018, 1.986855], [1.404314, 1.404916, 3.965368], [4.2111, 1.404316, 3.965289], [1.404913, 4.211681, 3.965406], [4.211699, 4.211081, 3.965327], [5.616015, -1e-06, 5.944319], [2.808122, 2.807979, 5.94384], [0.0, 0.0, -0.0], [2.808, 2.808, -0.0], [7e-06, -1e-06, 3.965347], [2.808007, 2.807999, 3.965347], [2.807944, 2.3e-05, 1.992923], [-7.8e-05, 2.808039, 1.992935], [2.808069, -2.5e-05, 5.937772], [9.1e-05, 2.807959, 5.93776]]}}, {"material": "La₀.₅Bi₀.₅Al₀.₂₅Lu₀.₇₅O₃", "is_an_ordered_model_of_an_alloy": true, "strains_along_the_cell_vectors_in_the_plane_percent": [-2.57, -2.57], "principal_strains_in_the_plane_percent": [-2.57, -2.57], "strain_along_the_growth_percent": 3.51, "mean_bonds_A": {"Al–O": 1.964, "Lu–O": 2.186}, "mean_B_O_B_angles_degrees": {"in the plane": 143.0, "across the plane": 147.7}, "electronic_permittivity_r2scan": 5.06, "share_of_exact_exchange": 0.198, "orbitals_of_the_edges_r2scan": {"valence": {"O 2p": 0.766, "Lu 4f": 0.048, "La 5d": 0.007, "La 4f": 0.01, "Bi 6s": 0.154, "Bi 6p": 0.007}, "conduction": {"O 2s": 0.114, "O 2p": 0.16, "Al 3p": 0.025, "Lu 5s": 0.005, "Lu 6s": 0.012, "Lu 5d": 0.096, "La 6s": 0.04, "La 5d": 0.028, "La 4f": 0.025, "Bi 6p": 0.487}}, "gap_eV": {"r²SCAN": 3.316, "HSE06": 4.01, "dielectric-dependent hybrid": 4.341, "that hybrid with spin–orbit coupling": 3.662}, "structure_before_relaxing_A": {"symbols": ["O", "O", "O", "O", "O", "O", "O", "O", "O", "O", "O", "O", "Al", "Lu", "Lu", "Lu", "La", "Bi", "La", "Bi"], "cell": [[5.616, 0.0, 0.0], [0.0, 5.616, 0.0], [0.0, 0.0, 8.279212]], "positions": [[1.2636, 1.5444, -0.206994], [4.0716, 1.2636, 0.206994], [1.5444, 4.3524, -0.206994], [4.3524, 4.0716, 0.206994], [0.280782, 0.0, 2.069803], [2.527218, 2.808, 2.069803], [1.2636, 1.5444, 4.3466], [4.0716, 1.2636, 3.932612], [1.5444, 4.3524, 4.3466], [4.3524, 4.0716, 3.932612], [-0.280782, 0.0, 6.209409], [3.088782, 2.808, 6.209409], [0.0, 0.0, 0.0], [2.808, 2.808, 0.0], [0.0, 0.0, 4.139606], [2.808, 2.808, 4.139606], [2.808, 0.0, 2.069803], [0.0, 2.808, 2.069803], [2.808, 0.0, 6.209409], [0.0, 2.808, 6.209409]]}, "structure_after_relaxing_A": {"symbols": ["O", "O", "O", "O", "O", "O", "O", "O", "O", "O", "O", "O", "Al", "Lu", "Lu", "Lu", "La", "Bi", "La", "Bi"], "cell": [[5.616, 0.0, 0.0], [0.0, 5.616, 0.0], [0.048095, -0.015319, 8.436807]], "positions": [[1.0808, 1.556113, 8.018523], [4.051068, 1.04965, 0.347347], [1.613027, 4.551031, 8.08946], [4.583294, 4.044568, 0.418283], [0.540415, 0.188419, 1.96936], [2.180611, 2.947207, 2.093855], [1.073378, 1.751376, 4.909538], [3.798245, 0.968825, 3.803486], [1.865849, 4.631856, 4.633321], [4.590717, 3.849305, 3.527269], [5.12368, -0.203738, 6.467447], [3.483484, 2.653475, 6.342951], [0.0, 0.0, 0.0], [2.808, 2.808, 0.0], [0.024047, -0.007659, 4.218403], [2.832047, 2.800341, 4.218403], [2.893188, -0.203072, 2.051091], [-0.040109, 2.602678, 1.939695], [2.770907, 0.187754, 6.385715], [0.088204, 2.998003, 6.497111]]}}], "superlattice": {"thicknesses_A": {"KTa₀.₂₅Sb₀.₇₅O₃": 21.8, "La₀.₅Bi₀.₅Al₀.₂₅Lu₀.₇₅O₃": 27.4}, "atoms_held": [1, 3, 6, 8, 11, 14, 17, 20, 23, 26, 29, 31, 34, 36, 39, 42, 45, 48, 51, 53, 56, 59, 63, 66, 70, 73, 76, 79, 82, 85, 89, 92, 95, 98, 102, 105, 108, 111, 115, 118], "structure_before_relaxing_A": {"symbols": ["O", "O", "O", "O", "O", "O", "O", "O", "O", "O", "O", "O", "O", "O", "O", "O", "O", "O", "O", "O", "O", "O", "O", "O", "O", "O", "O", "O", "O", "O", "O", "O", "O", "Ta", "Ta", "Ta", "Sb", "Sb", "Sb", "Sb", "Sb", "Sb", "Sb", "Sb", "K", "K", "K", "K", "K", "K", "K", "K", "K", "K", "K", "O", "O", "O", "O", "O", "O", "O", "O", "O", "O", "O", "O", "O", "O", "O", "O", "O", "O", "O", "O", "O", "O", "O", "O", "O", "O", "O", "O", "O", "O", "O", "O", "O", "O", "O", "O", "O", "O", "O", "Al", "Al", "Al", "Lu", "Lu", "Lu", "Lu", "Lu", "Lu", "Lu", "Lu", "Lu", "Lu", "La", "La", "La", "Bi", "Bi", "Bi", "La", "La", "La", "La", "Bi", "Bi", "Bi"], "cell": [[5.616, 0.0, 0.0], [0.0, 5.616, 0.0], [0.156347, -0.049795, 49.229034]], "positions": [[1.560857, 1.354671, 49.229025], [1.404524, 1.404463, 7.930686], [1.404538, 1.40446, 15.861381], [4.21157, 1.404531, 7.930738], [4.211584, 1.404528, 15.861433], [1.560792, 4.161671, 49.228991], [1.404458, 4.211463, 7.930652], [1.404472, 4.21146, 15.861347], [4.211504, 4.211531, 7.930704], [4.211518, 4.211528, 15.861399], [5.615999, -2e-06, 1.986376], [5.616013, -5e-06, 9.917071], [5.616027, -8e-06, 17.847766], [2.807891, 2.808018, 1.986855], [2.807905, 2.808015, 9.91755], [2.807919, 2.808012, 17.848245], [1.404314, 1.404916, 3.965368], [1.404328, 1.404913, 11.896063], [1.404342, 1.40491, 19.826758], [4.2111, 1.404316, 3.965289], [4.211114, 1.404313, 11.895984], [4.211128, 1.40431, 19.826679], [1.404913, 4.211681, 3.965406], [1.404927, 4.211678, 11.896101], [1.404941, 4.211675, 19.826796], [4.211699, 4.211081, 3.965327], [4.211713, 4.211078, 11.896022], [4.211727, 4.211075, 19.826717], [5.616015, -1e-06, 5.944319], [5.616029, -4e-06, 13.875014], [2.808122, 2.807979, 5.94384], [2.808136, 2.807976, 13.874535], [2.80815, 2.807973, 21.80523], [0.0, -0.0, 0.0], [5.616014, -3e-06, 7.930695], [5.616028, -6e-06, 15.86139], [2.808014, 2.807997, 7.930695], [2.808028, 2.807994, 15.86139], [5.616007, -1e-06, 3.965347], [5.616021, -4e-06, 11.896042], [5.616035, -7e-06, 19.826737], [2.808007, 2.807999, 3.965347], [2.808021, 2.807996, 11.896042], [2.808035, 2.807993, 19.826737], [2.807944, 2.3e-05, 1.992923], [2.807958, 2e-05, 9.923618], [2.807972, 1.7e-05, 17.854313], [5.615922, 2.808039, 1.992935], [5.615936, 2.808036, 9.92363], [5.61595, 2.808033, 17.854325], [2.808069, -2.5e-05, 5.937772], [2.808083, -2.8e-05, 13.868467], [5.616091, 2.807959, 5.93776], [5.616105, 2.807956, 13.868455], [5.616119, 2.807953, 21.79915], [1.044767, 1.567594, 23.500329], [1.092862, 1.552275, 31.937136], [1.140957, 1.536956, 40.373943], [4.06313, 1.045812, 24.26596], [4.111225, 1.030493, 32.702767], [4.15932, 1.015174, 41.139574], [4.051068, 1.04965, 0.347347], [1.576994, 4.562512, 23.571266], [1.625089, 4.547193, 32.008073], [1.673184, 4.531874, 40.44488], [4.595356, 4.04073, 24.336896], [4.643451, 4.025411, 32.773703], [4.691546, 4.010092, 41.21051], [4.583294, 4.044568, 0.418283], [0.552477, 0.184581, 25.887973], [0.600572, 0.169262, 34.32478], [0.648667, 0.153943, 42.761587], [2.192673, 2.943369, 26.012468], [2.240768, 2.92805, 34.449275], [2.288863, 2.912731, 42.886082], [1.08544, 1.747538, 28.828151], [1.133535, 1.732219, 37.264958], [1.18163, 1.7169, 45.701765], [3.810307, 0.964987, 27.722099], [3.858402, 0.949668, 36.158906], [3.906497, 0.934349, 44.595713], [1.877911, 4.628018, 28.551934], [1.926006, 4.612699, 36.988741], [1.974101, 4.59738, 45.425548], [4.602779, 3.845467, 27.445882], [4.650874, 3.830148, 35.882689], [4.698969, 3.814829, 44.319496], [5.087647, 5.423743, 21.949253], [5.135742, 5.408424, 30.38606], [5.183837, 5.393105, 38.822867], [5.231932, 5.377786, 47.259674], [3.495546, 2.649637, 30.261564], [3.543641, 2.634318, 38.698371], [3.591736, 2.618999, 47.135178], [5.628062, -0.003838, 23.918613], [5.676157, -0.019157, 32.35542], [5.724252, -0.034476, 40.792227], [2.820062, 2.804162, 23.918613], [2.868157, 2.788843, 32.35542], [2.916252, 2.773524, 40.792227], [2.808, 2.808, 0.0], [5.652109, -0.011497, 28.137016], [5.700204, -0.026816, 36.573823], [5.748299, -0.042135, 45.01063], [2.844109, 2.796503, 28.137016], [2.892204, 2.781184, 36.573823], [2.940299, 2.765865, 45.01063], [2.90525, 5.40909, 25.969704], [2.953345, 5.393771, 34.406511], [3.00144, 5.378452, 42.843318], [5.587953, 2.59884, 25.858308], [5.636048, 2.583521, 34.295115], [5.684143, 2.568202, 42.731922], [2.734874, 0.199235, 21.867521], [2.782969, 0.183916, 30.304328], [2.831064, 0.168597, 38.741135], [2.879159, 0.153278, 47.177942], [0.100266, 2.994165, 30.415724], [0.148361, 2.978846, 38.852531], [0.196456, 2.963527, 47.289338]]}, "structure_after_relaxing_A": {"symbols": ["O", "O", "O", "O", "O", "O", "O", "O", "O", "O", "O", "O", "O", "O", "O", "O", "O", "O", "O", "O", "O", "O", "O", "O", "O", "O", "O", "O", "O", "O", "O", "O", "O", "Ta", "Ta", "Ta", "Sb", "Sb", "Sb", "Sb", "Sb", "Sb", "Sb", "Sb", "K", "K", "K", "K", "K", "K", "K", "K", "K", "K", "K", "O", "O", "O", "O", "O", "O", "O", "O", "O", "O", "O", "O", "O", "O", "O", "O", "O", "O", "O", "O", "O", "O", "O", "O", "O", "O", "O", "O", "O", "O", "O", "O", "O", "O", "O", "O", "O", "O", "O", "Al", "Al", "Al", "Lu", "Lu", "Lu", "Lu", "Lu", "Lu", "Lu", "Lu", "Lu", "Lu", "La", "La", "La", "Bi", "Bi", "Bi", "La", "La", "La", "La", "Bi", "Bi", "Bi"], "cell": [[5.616, 0.0, 0.0], [0.0, 5.616, 0.0], [0.156347, -0.049795, 49.229034]], "positions": [[1.198624, 1.535891, 48.718635], [1.404524, 1.404463, 7.930686], [1.392962, 1.404861, 15.832432], [4.21157, 1.404531, 7.930738], [4.202083, 1.404727, 15.887242], [1.742839, 4.520752, 48.779758], [1.404458, 4.211463, 7.930652], [1.393432, 4.210319, 15.83535], [4.211504, 4.211531, 7.930704], [4.201853, 4.210372, 15.889953], [5.709811, 0.031853, 1.955172], [5.616013, -5e-06, 9.917071], [5.689597, 0.001803, 17.853373], [2.719448, 2.810694, 2.098242], [2.807905, 2.808015, 9.91755], [2.673724, 2.79921, 17.833672], [1.398721, 1.385561, 4.051568], [1.404328, 1.404913, 11.896063], [1.447653, 1.351355, 20.007416], [4.219793, 1.395775, 3.976506], [4.211114, 1.404313, 11.895984], [4.173852, 1.385214, 19.705692], [1.382351, 4.213936, 4.041798], [1.404927, 4.211678, 11.896101], [1.447285, 4.256675, 19.98889], [4.215565, 4.224315, 3.965166], [4.211713, 4.211078, 11.896022], [4.166458, 4.231191, 19.695096], [5.595363, -0.001874, 5.973262], [5.616029, -4e-06, 13.875014], [2.831358, 2.812054, 5.958799], [2.808136, 2.807976, 13.874535], [2.986895, 2.783832, 21.725894], [-0.101014, 0.003561, -0.020526], [5.616014, -3e-06, 7.930695], [5.618896, -0.000265, 15.85821], [2.808014, 2.807997, 7.930695], [2.79604, 2.807243, 15.849139], [5.618272, -0.000209, 3.990766], [5.616021, -4e-06, 11.896042], [5.577522, -0.005009, 19.836947], [2.797284, 2.805906, 4.004909], [2.808021, 2.807996, 11.896042], [2.816904, 2.812193, 19.795115], [2.789115, -0.018625, 2.085383], [2.807958, 2e-05, 9.923618], [2.789344, 0.001043, 17.82609], [5.607801, 2.782329, 2.093242], [5.615936, 2.808036, 9.92363], [5.59758, 2.806507, 17.845488], [2.810296, -0.001375, 5.9582], [2.808083, -2.8e-05, 13.868467], [5.61139, 2.807453, 5.95857], [5.616105, 2.807956, 13.868455], [5.65981, 2.834914, 21.944911], [1.301586, 1.384915, 23.695028], [1.092862, 1.552275, 31.937136], [1.138857, 1.534241, 40.360596], [4.184657, 1.009223, 24.090819], [4.111225, 1.030493, 32.702767], [4.152436, 1.017085, 41.111663], [3.914791, 0.998796, -0.010754], [1.661393, 4.525921, 23.652081], [1.625089, 4.547193, 32.008073], [1.665687, 4.526224, 40.425966], [4.648003, 4.078144, 24.325739], [4.643451, 4.025411, 32.773703], [4.678825, 4.011852, 41.190615], [4.642996, 3.907857, 0.012535], [0.553736, 0.091269, 25.960003], [0.600572, 0.169262, 34.32478], [0.633264, 0.137968, 42.693266], [2.261441, 2.985099, 26.006495], [2.240768, 2.92805, 34.449275], [2.27903, 2.911219, 42.838271], [1.108085, 1.721478, 28.819753], [1.133535, 1.732219, 37.264958], [1.199686, 1.688755, 45.611543], [3.741556, 0.886342, 27.771123], [3.858402, 0.949668, 36.158906], [3.90497, 0.937097, 44.542353], [1.793215, 4.52822, 28.672315], [1.926006, 4.612699, 36.988741], [1.980456, 4.612746, 45.293035], [4.630187, 3.816256, 27.422804], [4.650874, 3.830148, 35.882689], [4.714118, 3.795895, 44.292857], [5.33436, 5.587323, 21.74786], [5.127869, 5.408941, 30.399891], [5.183837, 5.393105, 38.822867], [5.286451, 5.39916, 47.120447], [3.518928, 2.652592, 30.263203], [3.543641, 2.634318, 38.698371], [3.560184, 2.64199, 47.052187], [5.790895, -0.014218, 24.099961], [5.676157, -0.019157, 32.35542], [5.715515, -0.033763, 40.757699], [2.860432, 2.76265, 23.898871], [2.868157, 2.788843, 32.35542], [2.910283, 2.771417, 40.763234], [2.793422, 2.852307, 0.017841], [5.650399, -0.003816, 28.161964], [5.700204, -0.026816, 36.573823], [5.761173, -0.030217, 44.876597], [2.870701, 2.790265, 28.145862], [2.892204, 2.781184, 36.573823], [2.922371, 2.771644, 44.94147], [2.951049, 5.444246, 25.906568], [2.953345, 5.393771, 34.406511], [2.98612, 5.377133, 42.795418], [5.662436, 2.716487, 25.819154], [5.636048, 2.583521, 34.295115], [5.676193, 2.57698, 42.683825], [2.774058, 0.073471, 21.991367], [2.785655, 0.187441, 30.310392], [2.831064, 0.168597, 38.741135], [2.855678, 0.200661, 47.047425], [0.134893, 3.016884, 30.398772], [0.148361, 2.978846, 38.852531], [0.122979, 2.985255, 47.171212]]}}, "run_times": ["r²SCAN relaxation of a strained layer in the DFT code, 4 runs (20 atoms): 28 to 141 s each on 16 vCPUs (AMD EPYC, Intel Xeon).", "r²SCAN bands and permittivity of a strained layer in the DFT code, 2 runs (20 atoms): 83 to 131 s each on 16 vCPUs (AMD EPYC).", "r²SCAN, HSE06, dielectric-dependent hybrid and spin–orbit levels of a strained layer in the DFT code, 2 runs (20 atoms): 124 to 306 s each on 16 vCPUs (AMD EPYC).", "r²SCAN relaxation of the superlattice (120 atoms): 538 s on 16 vCPUs (Intel Xeon)."]}